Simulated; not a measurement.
{"property": "how strain changes a hop's barrier", "host": "zinc-blende GaAs", "formula": "GaAs", "defect": "Se on a site of As paired with a vacancy of As", "symbol": "Se_As–v_As", "method": "Plane-wave PAW DFT, in a supercell of 256 sites with one k-point away from Γ, Gaussian smearing of 0.01 eV and no symmetry, at 0 K and without vibrations, dispersion or spin–orbit coupling. The starts are the lowest form and the highest saddle of the lowest path for long-range travel that a search with elastic bands had found in r²SCAN, without strain and with an older build. That path keeps the vacancy within 5.6 Å of the guest. r²SCAN relaxed the atoms to 0.005 eV/Å without strain, and to 0.01 at each strain of the series. The saddle, to twice those forces, came from a minimum-mode search that tested its curvature and order once but not its ends, and was mostly followed by relaxations across that mode and our own Newton steps along it. HSE06 and PBEsol each moved the atoms again, without strain. Each method has its own lattice and elastic constants, and its cutoff's middle is 450 eV in r²SCAN, 390 eV in HSE06 and 390 eV in PBEsol. Each relaxed cell was searched for lower electronic states. A strained one starts from the unstrained structure and magnetic order, so another form may come lower under strain. Dipoles come from the stress less the perfect supercell's, averaged over the defect's own symmetry. Charged formation energies have Kumagai and Oba's correction, with r²SCAN's static permittivity and its slope in the strain. Their dipoles take the band edge's own slope, in place of the program's estimated offset. A barrier is a plain difference of energies.", "known_error": "This kind missed its check against measurements. The main methods missed five measured migration volumes, all small, by 93% of their mean size on average. Only one was in a host with a gap, germanium, where r²SCAN has the right sign but over twice the size. No saddle's anisotropy was checked. A migration volume can depend on the supercell's size, mostly in oxides and Ge. In r²SCAN a larger supercell changed 13 of 77 migration volumes by over 10% and 0.5 Å³, with a median of 19% among those. Ten of them were among the 32 in oxides, and two among the five in Ge.", "definitions": "Strain and stress are positive in tension. The conventional cell's a lies along x and its b in the plane of x and y, and tensors are listed as xx, yy, zz, yz, xz and xy. The elastic dipole is minus the formation energy's slope in the strain, with the atoms' chemical potentials fixed. The relaxation volume is that energy's slope in the pressure, where 1 Å³ is 6.24 meV/GPa. It's the crystal's change of volume at a fixed number of sites. An atom's listed neighbours are only its nearest, and may leave out bonds that are over about a tenth longer. So these volumes and the series leave out the new site that a vacancy's atom may take elsewhere, which its formation volume and enthalpy would include. A charged defect's values depend on where its electrons go, and have the Fermi level tied to the valence band's top unless they name the conduction band. Where a strain splits either edge, dipoles and slopes take its mean. The barrier is the saddle's energy over the lowest form's, which needn't lie beside it, and leaves out the defect's formation. The migration dipole is the saddle's less the mean over the lowest form's orientations, and a positive migration volume means that pressure raises the barrier. Under biaxial strain the crystal is a film on the named plane with a free face, and under uniaxial stress a bar along the named direction with free sides, both by linear elasticity. Slopes are for the printed orientation under each equivalent plane or direction. The series takes at each sign the one that lowers the energy most, as if the defect could turn, and does so for the form and the saddle separately, so it gives the easiest copy of this hop, which needn't be enough for long-range travel. The barrier's slopes hold only while a strain splits the lowest form's orientations by less than kT.", "notes": ["The guest and the vacancy have formal charges of one sign, so the pair may not stay together.", "Another saddle on the path lay within 0.15 eV of this one, and could become the highest under strain.", "At the charge +2: In the search this pair lay above its separated parts at every Fermi level, so it isn't bound, and would last only while they can't move.", "This charge needn't be the stable one at a given Fermi level."], "host_crystal": {"space_group": "F-43m", "a_b_c_Å": {"r²SCAN": [5.668, 5.668, 5.668], "HSE06": [5.684, 5.684, 5.684], "PBEsol": [5.659, 5.659, 5.659]}, "volume_per_atom_Å3": {"r²SCAN": 22.76, "HSE06": 22.95, "PBEsol": 22.66}, "bulk_modulus_GPa": {"r²SCAN": 72, "HSE06": 72, "PBEsol": 69}, "elastic_constants_in_r²SCAN_GPa": {"C11": 117, "C12": 50, "C44": 60}, "band_gap_eV": {"r²SCAN": 0.96, "HSE06": 1.28, "PBEsol": 0.43}, "gap_under_pressure_meV_per_GPa": {"r²SCAN": 110.7, "HSE06": 117.0, "PBEsol": 107.0}}, "lowest_form": {"charge": 2, "net_spin_μB": 0, "structure_in_r²SCAN": {"point_group_within_0.04_Å": "1", "in_words": "One Se has 4 Ga at 2.53 to 2.67 Å, and lies on a site of As, which in the perfect crystal has 4 neighbours at a mean 2.45 Å. A site of As, which in the perfect crystal has 4 neighbours at a mean 2.45 Å, is empty, with 1 Ga at 1.85 Å, 1 Ga at 2.19 Å and 2 Ga at 2.83 to 2.88 Å from its middle. The host's other largest moves are Ga by 0.64 Å, Ga by 0.42 Å, Ga by 0.37 Å and Ga by 0.33 Å.", "nearest_atoms_Å": ["Se 1.40 -1.41 0.00", "Ga -0.46 0.20 -1.05", "Ga -2.59 -0.01 1.17", "Ga 2.92 0.01 1.44", "Ga 0.00 -2.93 1.47", "Ga 2.90 -2.90 -1.47", "Ga 0.24 3.04 1.62", "Ga -3.06 3.06 -1.67"]}, "Bader_charges_and_volumes_in_r²SCAN": "Se -0.81 e and 30.9 Å³; the perfect host's As -0.77 e and 28.9 Å³; the perfect host's Ga +0.77 e and 16.6 Å³", "elastic_dipole_eV": {"r²SCAN": [-1.6, 2.0, -2.3, -0.3, 5.1, -0.7], "HSE06": [-1.4, 2.4, -2.1, -0.3, 5.3, -0.7], "PBEsol": [-2.4, 0.5, -3.2, -0.4, 4.4, -0.7]}, "relaxation_volume_Å3": {"r²SCAN": -1.4, "HSE06": -0.9, "PBEsol": -3.9}, "relaxation_volume_with_the_Fermi_level_at_the_conduction_band_Å3": {"r²SCAN": 34.1, "HSE06": 36.6, "PBEsol": 30.4}}, "saddle": {"charge": 2, "net_spin_μB": 0, "structure_in_r²SCAN": {"point_group_within_0.04_Å": "1", "in_words": "One Se has 4 Ga at 2.54 to 2.58 Å, and lies on a site of As, which in the perfect crystal has 4 neighbours at a mean 2.45 Å. One Ga lies between the sites, with 2 As at 2.32 to 2.43 Å, 1 Se at 2.55 Å and 1 Ga at 2.73 Å. One As lies between the sites, with 1 Ga at 2.32 Å and 2 Ga at 2.48 to 2.50 Å. A site of Ga, which in the perfect crystal has 4 neighbours at a mean 2.45 Å, is empty, with 1 Se at 2.51 Å and 1 As at 2.53 Å from its middle. A site of As, which in the perfect crystal has 4 neighbours at a mean 2.45 Å, is empty, with 1 Ga at 2.20 Å, 1 Ga at 2.53 Å and 1 Ga at 2.87 Å from its middle. A site of As, which in the perfect crystal has 4 neighbours at a mean 2.45 Å, is empty, with 3 Ga at 2.41 to 2.57 Å from its middle. The host's other largest moves are Ga by 0.42 Å and Ga by 0.39 Å.", "nearest_atoms_Å": ["Ga -0.81 -0.88 0.22", "Se 1.35 -1.97 1.02", "As -0.56 1.42 0.18", "Ga 2.48 2.40 -0.61", "Ga -2.69 -0.66 2.20", "As -1.50 -1.99 -1.83", "Ga 0.13 2.50 2.30", "Ga -2.72 2.43 -0.56", "Ga 0.00 2.54 -3.24", "Ga -0.05 -3.48 2.49", "Ga 2.87 -0.41 2.41", "Ga 2.85 -3.41 -0.52", "Ga 3.07 -0.71 -3.56"]}, "Bader_charges_and_volumes_in_r²SCAN": "Se -0.82 e and 31.8 Å³; Ga +0.63 e and 18.2 Å³; As -0.61 e and 30.2 Å³", "elastic_dipole_eV": {"r²SCAN": [-1.5, 12.9, -0.4, -3.9, 0.6, 4.5], "HSE06": [-1.8, 12.7, 0.1, -3.4, 0.7, 4.0], "PBEsol": [-2.7, 10.7, -2.0, -3.5, 0.0, 4.0]}, "relaxation_volume_Å3": {"r²SCAN": 8.1, "HSE06": 8.2, "PBEsol": 4.6}, "relaxation_volume_with_the_Fermi_level_at_the_conduction_band_Å3": {"r²SCAN": 43.5, "HSE06": 45.7, "PBEsol": 38.9}}, "hop": {"largest_moves_between_its_ends": "Ga by (1.4, 0.4, -1.3) Å and As by (-0.9, -0.7, 0.9) Å", "barrier_eV": {"r²SCAN": 2.27, "HSE06": 2.31, "PBEsol": 1.97}, "migration_dipole_eV": {"r²SCAN": [-0.9, 13.5, 0.2, -3.9, 0.6, 4.5], "HSE06": [-1.4, 13.1, 0.5, -3.4, 0.7, 4.0], "PBEsol": [-1.0, 12.4, -0.3, -3.5, 0.0, 4.0]}, "migration_volume_Å3": {"r²SCAN": 9.5, "HSE06": 9.1, "PBEsol": 8.6}, "slopes_of_the_barrier": {"meV_per_%_of_biaxial_strain": {"(0 0 1)": {"r²SCAN": -124, "HSE06": -113, "PBEsol": -117}, "(0 1 0)": {"r²SCAN": 122, "HSE06": 120, "PBEsol": 124}, "(1 0 0)": {"r²SCAN": -145, "HSE06": -148, "PBEsol": -130}}, "meV_per_%_of_strain_under_uniaxial_stress": {"[1 1 0]": {"r²SCAN": -107, "HSE06": -96, "PBEsol": -98}, "[1 -1 0]": {"r²SCAN": -16, "HSE06": -15, "PBEsol": -17}, "[1 0 -1]": {"r²SCAN": 66, "HSE06": 66, "PBEsol": 61}, "[0 1 1]": {"r²SCAN": -31, "HSE06": -38, "PBEsol": -28}, "[0 1 -1]": {"r²SCAN": -111, "HSE06": -107, "PBEsol": -99}, "[1 0 1]": {"r²SCAN": 54, "HSE06": 51, "PBEsol": 60}}}, "classical_rates_with_an_assumed_prefactor_of_1e13_per_s": {"at_400_°C": {"log10_of_hops_per_s": {"r²SCAN": -4.0, "HSE06": -4.3, "PBEsol": -1.8}, "factor_at_1_GPa_of_pressure": {"r²SCAN": 0.36, "HSE06": 0.38, "PBEsol": 0.4}, "range_of_the_methods_in_decades": 2.5}}}, "agreement_of_the_methods": "Each of the defect's volumes and slopes has 3 methods. Of the 14 that aren't close to zero, they agree on every sign, and their range is a median 12% of the largest size.", "series_in_r²SCAN": {"hydrostatic_pressure": {"volume_change_%": [-1.5, 0.0, 1.5], "pressure_GPa": [1.13, 0.0, -1.05], "lowest_form": {"mean_distance_from_Se_to_its_4_nearest_Ga_Å": [2.564, 2.578, 2.591], "mean_distance_from_an_empty_site_of_As_to_its_neighbours_Å": [2.391, 2.436, 2.481]}, "saddle": {"mean_distance_from_Se_to_its_4_nearest_Ga_Å": [2.546, 2.561, 2.577], "mean_distance_from_an_empty_site_of_As_to_its_neighbours_less_any_that_has_left_its_site_Å": [2.478, 2.511, 2.55]}, "barrier_eV": [2.33, 2.267, 2.202]}, "biaxial_strain_on_(0 0 1)_unless_another_is_named": {"strain_%": [-2.0, -1.0, 0.0, 1.0, 2.0], "stress_GPa": [-2.68, -1.29, 0.0, 1.2, 2.31], "volume_change_per_unit_strain": 1.15, "lowest_form": {"plane": ["(0 1 0)", "(0 1 0)", null, "(0 0 1)", "(0 0 1)"], "mean_distance_from_Se_to_its_4_nearest_Ga_Å": [2.553, 2.565, 2.578, 2.588, 2.598], "mean_distance_from_an_empty_site_of_As_to_its_neighbours_Å": [2.392, 2.411, 2.436, 2.467, 2.503]}, "saddle": {"plane": ["(0 1 0)", "(0 1 0)", null, "(1 0 0)", "(1 0 0)"], "mean_distance_from_Se_to_its_4_nearest_Ga_Å": [2.536, 2.548, 2.561, 2.568, 2.576], "mean_distance_from_an_empty_site_of_As_to_its_neighbours_less_any_that_has_left_its_site_Å": [2.451, 2.479, 2.511, 2.534, 2.556]}, "barrier_eV": [2.075, 2.183, 2.267, 2.149, 2.027]}, "uniaxial_stress_along_[1 1 0]_unless_another_is_named": {"strain_%": [-1.0, 0.0, 1.0], "stress_GPa": [-1.26, 0.0, 1.19], "volume_change_per_unit_strain": 0.56, "lowest_form": {"direction": ["[1 0 -1]", null, "[1 0 1]"], "mean_distance_from_Se_to_its_4_nearest_Ga_Å": [2.571, 2.578, 2.584], "mean_distance_from_an_empty_site_of_As_to_its_neighbours_Å": [2.431, 2.436, 2.453]}, "saddle": {"direction": ["[1 0 -1]", null, "[0 1 -1]"], "mean_distance_from_Se_to_its_4_nearest_Ga_Å": [2.554, 2.561, 2.562], "mean_distance_from_an_empty_site_of_As_to_its_neighbours_less_any_that_has_left_its_site_Å": [2.494, 2.511, 2.519]}, "barrier_eV": [2.28, 2.267, 2.185]}}, "run_times": ["r²SCAN relaxation and search for lower states of the perfect supercell, in the DFT code (256 atoms): 281 s on 32 vCPUs (AMD EPYC).", "r²SCAN relaxation and search for lower states, in the DFT code (255 atoms): 592 s on 32 vCPUs (AMD EPYC 9755).", "r²SCAN relaxations and searches for lower states under strain of the perfect supercell, in the DFT code, 7 runs (256 atoms): 473 to 864 s each on 32 vCPUs (AMD EPYC, Intel Xeon).", "r²SCAN relaxations and searches for lower states under strain, in the DFT code (255 atoms): 5,097 s on 32 vCPUs (AMD EPYC 9755).", "r²SCAN saddle search and search for lower states, in the DFT code (255 atoms): 4,153 s on 32 vCPUs (Intel Xeon 6975P-C).", "r²SCAN saddle searches and searches for lower states under strain, in the DFT code (255 atoms): 11,116 s on 32 vCPUs (AMD EPYC 9755).", "HSE06 relaxation and search for lower states of the perfect supercell, in the DFT code (256 atoms): 90 s on one H200.", "HSE06 relaxation and search for lower states, in the DFT code (255 atoms): 108 s on one H100.", "HSE06 saddle search and search for lower states, in the DFT code (255 atoms): 488 s on one H100.", "PBEsol relaxation and search for lower states of the perfect supercell, in the DFT code (256 atoms): 171 s on 32 vCPUs (AMD EPYC).", "PBEsol relaxation and search for lower states, in the DFT code (255 atoms): 407 s on 32 vCPUs (AMD EPYC 9755).", "PBEsol saddle search and search for lower states, in the DFT code (255 atoms): 749 s on 32 vCPUs (AMD EPYC 9755)."]}